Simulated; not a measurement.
{"formula": "Na2LiSbCl6", "space_group": "R3", "property": "spin–orbit splittings at the band edges", "method": {"name": "r²SCAN with spin–orbit coupling", "program": "dft", "known_error": "In our tests on 11 semiconductors with no atom heavier than tellurium, r²SCAN's split-off energies were typically 5% under the measured ones (in Carrier and Wei, arXiv:cond-mat/0403409), while its gaps are usually too narrow, and its spin splittings have had only one test against measurement (Sakano et al., arXiv:1205.3005)."}, "notes": ["The bands, and so the gap, were made self-consistent with spin–orbit coupling, with no atom moved.", "Coordinates of k are in the reciprocal axes of the conventional cell.", "The remaining notes are on the crystal's structure and ground state.", "The gap of a halide in r²SCAN+rVV10 is typically 25 to 35% too narrow, by our tests.", "With spin–orbit coupling a gap in r²SCAN+rVV10 is usually too narrow, so it needn't be nearer the real one than the gap without."], "caution": "The crystal's structure or ground state is in some doubt; see the notes after the results.", "structure": {"cell": {"a": 6.784, "c": 18.097}, "sites": [["Na", "3a", 0, 0, 0], ["Na", "3a", 0, 0, 0.4966], ["Li", "3a", 0, 0, 0.2916], ["Sb", "3a", 0, 0, 0.801], ["Cl", "9b", 0.027, 0.7029, 0.8934], ["Cl", "9b", 0.0293, 0.3174, 0.3902]], "relaxed_in": "r²SCAN+rVV10", "starting_structure": "a calculated one from the Alexandria database"}, "values": {"r²SCAN_gap_without_the_coupling_eV": 3.76, "r²SCAN_gap_with_the_coupling_eV": 3.47, "valence_top_at": "near k = (0, 0.31, 1.28)", "conduction_bottom_at": "near k = (0.06, 0, 0.06)", "valence_spin_splitting_meV": 4, "conduction_spin_splitting_meV": 20, "conduction_spin_splitting_coefficient_α_eV_Å": 0.17}, "ground_state": {"method": "r²SCAN+rVV10", "program": "dft", "energy_above_hull_meV_per_atom": 38, "magnetic_order": "none"}, "notes_on_the_results": {"notes": ["Without the coupling, the conduction edge at the zone-boundary point k = (0.5, 0, 0.5) has three levels within 529 meV. With it, the second pair of levels there lies 586 meV higher than the first, and the third 838 meV higher. The closest fit to one threefold level has a split-off energy of 576 meV. That doesn't count as a value, since levels so far apart may be unrelated, and fit by chance.", "Without the coupling, the valence edge isn't a threefold level that lies clear of the other bands, so it gets no split-off energy.", "Spins at the valence edge: the band's two branches lie 3.8 meV apart. The edge is a valley away from the k-points at which time reversal makes them meet, so it has no linear coefficient.", "Spins at the conduction edge: the band's two branches lie 20 meV apart. The edge lies 0.063 Å⁻¹ from Γ, where time reversal makes them meet, and 5.0 meV lower than the band there. Near Γ they part by 2αk, with a linear coefficient α of 0.17 eV Å across [0 0 1] and 0.07 along it. The spins mix Rashba's pattern with a radial one. Their component along any one axis makes up at most 45% of their squared length, with each direction of k weighted by its splitting squared. Rashba's pattern makes up 49% of the spins' squared length, with the same weights.", "The remaining notes are on the crystal's structure and ground state.", "The crystal's relaxation moved far from the starting structure."]}, "run_times": {"this_property": ["r²SCAN single point, 2 runs (10 atoms): 7 s (50 k-points) and 12 s (196 k-points) on 4 vCPUs (Intel Xeon).", "r²SCAN single point with band energies, 2 runs (10 atoms, 50 k-points): 12 s (bands at 42 k-points) and 19 s (bands at 39 k-points) on 4 vCPUs (Intel Xeon).", "r²SCAN+SOC single point with band energies (10 atoms, 50 k-points, with a search for the band edges over many further k-points): 31 s on 16 vCPUs (Intel Xeon).", "Together these used 12 vCPU-minutes."]}}